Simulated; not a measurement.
{"formula": "RbVCl2F", "space_group": "P4/mmm", "property": "band gap", "method": {"name": "HSE06, without phonons or spin–orbit coupling", "program": "dft", "known_error": "In our tests on 44 magnetic insulators of 3d metals, HSE06 missed the measured gap, mostly an edge of absorption, by 0.7 eV on average, and was usually too wide."}, "notes": ["Whether the gap is direct is judged in the zone of the magnetic cell, which is twice as large as the crystal's primitive cell and folds its bands.", "Excitations within a partly filled d shell can absorb light far below this gap.", "The remaining notes are on the crystal's structure and ground state.", "r²SCAN+U can choose the wrong magnetic order, or give one to a crystal that really has none."], "structure": {"cell": {"a": 5.11, "c": 4.141}, "sites": [["Rb", "1a", 0, 0, 0], ["V", "1d", 0.5, 0.5, 0.5], ["Cl", "2e", 0, 0.5, 0.5], ["F", "1c", 0.5, 0.5, 0]], "relaxed_in": "r²SCAN+U (U = 1 eV on V)", "starting_structure": "a calculated one from the Alexandria database"}, "values": {"band_gap_eV": 3.84, "gap_type": "direct", "least_direct_gap_eV": 3.84, "sizes_of_the_largest_moments_within_atomic_spheres_μB": {"V": 2.24}}, "ground_state": {"method": "r²SCAN+U", "program": "dft", "energy_above_hull_meV_per_atom": 52, "band_gap_eV": 2.69, "magnetic_order": "antiferromagnetic"}, "run_times": {"this_property": ["HSE06 single point with band energies (10 atoms, 32 k-points, bands at 1 k-point, spin-polarised): 19 s on 16 vCPUs (Intel Xeon)."]}}